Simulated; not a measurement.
{"formula": "SrLaON", "space_group": "Pbcm", "property": "band gap", "method": {"name": "HSE06, without phonons or spin–orbit coupling, but for the values that name the coupling", "program": "dft", "known_error": "In our tests on 150 semiconductors to which it gave 1 to 4 eV, HSE06 missed the measured gap by 0.3 eV on average, and was up to about 1 eV too narrow in ionic ones."}, "notes": ["Coordinates of k are in the reciprocal axes of the conventional cell.", "The remaining notes are on the crystal's structure and ground state.", "The crystal's relaxation began in space group Pca2_1 with 16 atoms in the primitive cell, and ended within 0.03 Å of the higher symmetry of space group Pbcm."], "structure": {"cell": {"a": 8.695, "b": 7.348, "c": 5.251}, "sites": [["Sr", "4d", 0.1231, 0.0837, 0.25], ["La", "4d", 0.3729, 0.5777, 0.25], ["O", "4d", 0.1243, 0.4193, 0.25], ["N", "4d", 0.3827, 0.9103, 0.25]], "relaxed_in": "r²SCAN", "starting_structure": "a calculated one from the Open Quantum Materials Database"}, "values": {"band_gap_eV": 2.07, "gap_type": "direct", "valence_top_at": "zone-boundary point k = (0.5, 0, 0)", "conduction_bottom_at": "zone-boundary point k = (0.5, 0, 0)", "least_direct_gap_eV": 2.07, "band_gap_with_spin_orbit_eV": 2.04}, "ground_state": {"method": "r²SCAN", "program": "dft", "energy_above_hull_meV_per_atom": 74, "band_gap_eV": 1.36, "magnetic_order": "none"}, "notes_on_the_results": {"notes": ["The valence bands are as high at Γ, to within 0.01 eV.", "The gap with spin–orbit coupling is HSE06's, less the 0.03 eV that the coupling takes from the gap in r²SCAN on this structure."]}, "run_times": {"this_property": ["HSE06 single point with band energies (16 atoms, 54 k-points, bands at 3 k-points): 39 s on 16 vCPUs (AMD EPYC).", "r²SCAN+SOC single point with band energies (16 atoms, 45 k-points, with a search for the band edges over many further k-points): 19 s on 16 vCPUs (AMD EPYC).", "Together these used 15 vCPU-minutes.", "Of these, the runs added for a study of the band edges with spin–orbit coupling (methods run: r²SCAN+SOC) used 5.1 vCPU-minutes.", "A calculation may also rest on runs that weren't added for it."]}}